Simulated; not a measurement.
{"formula": "Ca3Ir2Ga3", "space_group": "Pnma", "property": "relaxed structure and formation energy", "method": {"name": "r²SCAN", "program": "dft", "known_error": "On alloys and other crystals with few anions or none in our tests, it missed measured formation enthalpies by 0.05 eV per atom and volumes by 1.5% on average. Its competing phases and elements may have used one too. Put on one zero, their energies agreed within 0.13 meV per atom in nine of ten, but about one magnetic run in fifty ended in another state."}, "notes": ["A learned potential took the relaxation's first steps, and DFT finished it. No distortion of lower symmetry was looked for, except any that an order of spins or orbitals brings, so the crystal may be unstable against one.", "The values with spin–orbit coupling rest on a further run, with no atom moved. All the others leave it out.", "The hull is built from a list of measured and predicted phases of these elements, in the same method. Most of those were relaxed by a learned potential and then loosely by DFT, which in a few left the potential's cell as it was.", "In our tests the cohesive energies of 22 transition metals missed by 0.4 eV per atom on average, and a compound carries its elements' errors in proportion.", "The states at the Fermi level are averaged over about 0.1 eV.", "A label such as Ca1 counts that element's sites, in the structure's order.", "The formation energy is relative to fcc Ca, fcc Ir and α-Ga.", "Our list of phases has no other structure of this formula, so none was compared."], "values": {"formation_energy_eV_per_atom": -0.697, "energy_above_hull_meV_per_atom": 0, "cohesive_energy_eV_per_atom": 4.32, "band_gap_eV": 0.0, "states_at_fermi_level_per_eV_per_atom": 0.45, "unenhanced_sommerfeld_coefficient_mJ_per_K2_per_mol_of_atoms": 1.07, "density_g_per_cm3": 6.82, "volume_Å3_per_atom": 21.73, "magnetic_order": "none", "formation_energy_with_spin_orbit_eV_per_atom": -0.689, "band_gap_with_spin_orbit_eV": 0.0, "states_at_fermi_level_with_spin_orbit_per_eV_per_atom": 0.43, "dimensions_of_bonding": 3, "is_polar": false, "nearest_neighbours_Å": {"Ir–Ga": 2.47, "Ca–Ga": 2.92, "Ca–Ir": 3.06}, "neighbours": {"Ca1": "5 Ga at 2.92 to 3.43 Å, 4 Ir (2 at 3.17 and 2 at 3.37 Å) and 6 Ca (2 at 3.76, 2 at 3.77 and 2 at 3.83 Å)", "Ca2": "4 Ir at 3.06 to 3.48 Å, 7 Ga at 3.10 to 3.46 Å and 4 Ca at 3.53 to 3.83 Å", "Ir": "4 Ga at 2.47 to 2.51 Å and 6 Ca at 3.06 to 3.48 Å", "Ga1": "2 Ir at 2.49 Å (130° apart) and 7 Ca at 2.92 to 3.43 Å", "Ga2": "3 Ir (1 at 2.47, 1 at 2.48 and 1 at 2.51 Å), 6 Ca at 3.10 to 3.46 Å and 3 Ga (2 at 3.34 and 1 at 3.47 Å)"}, "shortest_distances_of_other_pairs_Å": {"Ir–Ir": 3.58}, "lowest_mixture_of_other_formulas": [{"formula": "Ca3Ir2Ga2", "space_group": "Pbcm", "share_of_atoms": 0.438, "formation_energy_eV_per_atom": -0.649, "structure_is_from": "Alexandria"}, {"formula": "Ca2IrGa3", "space_group": "P6_3/mmc", "share_of_atoms": 0.281, "formation_energy_eV_per_atom": -0.687, "structure_is_from": "Alexandria"}, {"formula": "Ca6Ir5Ga7", "space_group": "P6_3/mcm", "share_of_atoms": 0.281, "formation_energy_eV_per_atom": -0.689, "structure_is_by_analogy": true}], "energy_above_that_mixture_meV_per_atom": -27}, "structure": {"cell": {"a": 8.098, "b": 14.77, "c": 5.813}, "sites": [["Ca", "4c", 0.201, 0.25, 0.1199], ["Ca", "8d", 0.0488, 0.1075, 0.6131], ["Ir", "8d", 0.1081, 0.5975, 0.8955], ["Ga", "4c", 0.3587, 0.25, 0.5716], ["Ga", "8d", 0.1788, 0.0397, 0.1295]], "relaxed_in": "r²SCAN", "before_relaxation": {"source": "a calculated one from the Materials Project", "space_group": "Pnma", "cell": {"a": 8.101, "b": 14.782, "c": 5.817}, "sites": [["Ca", "4c", 0.1987, 0.25, 0.1195], ["Ca", "8d", 0.0473, 0.1077, 0.6129], ["Ir", "8d", 0.1096, 0.5978, 0.8948], ["Ga", "4c", 0.356, 0.25, 0.5728], ["Ga", "8d", 0.1776, 0.0399, 0.1282]]}}, "notes_on_the_results": {"notes": ["The relaxed crystal is itself among the listed phases, one from the Materials Project, and the Materials Project or the COD lists a sample in its space group.", "No lower state came from starting with parallel or opposed spins."]}, "run_times": {"relaxation_and_ground_state": ["The learned potential PET-MAD, first guess at the structure, which DFT may not use (32 atoms): 20 s on 4 vCPUs (Intel Xeon).", "r²SCAN single point, 12 runs: from 15 s (32 atoms, 48 k-points, light settings) to 3.2 min (64 atoms, 32 k-points, spin-polarised, light settings) on 16 vCPUs, summing to 11 min.", "r²SCAN relaxation (32 atoms, 60 k-points, 6 steps): 46 s on 16 vCPUs (AMD EPYC).", "r²SCAN single point with band energies (32 atoms, 72 k-points, bands at 84 k-points): 69 s on 16 vCPUs (AMD EPYC).", "r²SCAN single point with density of states (32 atoms, 30 k-points, 240-point k-mesh for the density of states): 49 s on 16 vCPUs (AMD EPYC).", "r²SCAN+SOC single point with density of states (32 atoms, 30 k-points, 240-point k-mesh for the density of states): 2.8 min on 16 vCPUs (AMD EPYC).", "Together these used 4.3 vCPU-hours."]}}